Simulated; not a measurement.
{"formula": "La2MnIr2", "space_group": "Immm", "property": "Bader charges", "method": {"name": "r²SCAN, with Bader's analysis of the density", "program": "our DFT code", "known_error": "In our tests on over 100 crystals, our DFT code's and VASP's mean charges of an element differed by 0.01 e in the median, and by about 0.3 e at most, in perchlorates, where our DFT code's match a calculation with all the electrons."}, "notes": ["A Bader charge is not an oxidation state: in a salt it's usually smaller, and in an alloy it also counts how the atoms share the space.", "Our own script averages the atoms' charges, and gives any maximum of the density on a bond between two like atoms of a non-metal or metalloid to those atoms.", "Electrons between the atoms, as in an electride, count as an atom's unless the density has a maximum there.", "The values leave out spin–orbit coupling.", "The remaining notes are on the crystal's structure and ground state.", "r²SCAN can give a metal moments that are too large, or that the real one lacks, and can choose the wrong order."], "caution": "The crystal's structure or ground state is in some doubt; see the notes after the results.", "structure": {"cell": {"a": 4.283, "b": 5.894, "c": 8.815}, "sites": [["La", "4i", 0, 0, 0.3037], ["Mn", "2b", 0, 0.5, 0.5], ["Ir", "4g", 0, 0.2505, 0]], "relaxed_in": "r²SCAN", "starting_structure": "a calculated one from the Alexandria database"}, "values": {"mean_charges_e": {"La": 1.38, "Mn": 0.41, "Ir": -1.58}, "mean_basin_volumes_Å3": {"La": 21.6, "Mn": 16.1, "Ir": 25.9}}, "ground_state": {"method": "r²SCAN", "program": "our DFT code", "energy_above_hull_meV_per_atom": 4, "magnetic_order": "antiferromagnetic"}, "notes_on_the_results": {"notes": ["The remaining notes are on the crystal's structure and ground state.", "In its magnetic order, a distortion strains the crystal by up to 0.6% and shifts atoms by up to 0.02 Å, which is averaged out in the structure that is given."]}, "run_times": {"this_property": ["Our DFT code, r²SCAN single point with Bader charges (10 atoms, 384 k-points, spin-polarised): 68 s on 16 vCPUs (AMD EPYC)."]}}